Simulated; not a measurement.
{"formula": "Tl4AgZn3F12", "space_group": "Im-3m", "property": "effective masses", "method": {"name": "r²SCAN without spin–orbit coupling or phonons, as the bare bands' conductivity masses, averaged over each edge's carriers at 300 K", "program": "The DFT code and BoltzTraP2 26.3.1"}, "notes": ["The distance to the next band is the least at one k-point, among the states within 0.1 eV of the edge.", "The masses are averaged over magnetic domains.", "The moments are held in their order, which a real crystal may have lost at 300 K. Another order, even of nearly the same energy, can halve or double a heavy mass.", "The calculated cell is nearly 8 copies of a smaller one. That folds the bands, so the next band can be the same one, brought from another wavevector.", "The remaining notes are on the crystal's structure and ground state.", "r²SCAN can choose the wrong magnetic order, or give one to a crystal that really has none."], "caution": "Some of these results are doubtful; see the notes after them.", "values": {"electron_mass_mₑ": 11, "electron_density_of_states_mass_mₑ": 9.6, "effective_density_of_conduction_states_at_300_K_per_cm3": 7.4e+20, "distance_to_the_next_conduction_band_of_its_spin_eV": 3.57, "hole_mass_mₑ": 1.5, "hole_density_of_states_mass_mₑ": 1.4, "effective_density_of_valence_states_at_300_K_per_cm3": 4.3e+19, "distance_to_the_next_valence_band_of_its_spin_eV": 0.22}, "structure": {"cell": {"a": 8.377}, "sites": [["Tl", "8c", 0.25, 0.25, 0.25], ["Ag", "2a", 0, 0, 0], ["Zn", "6b", 0, 0.5, 0.5], ["F", "12d", 0.25, 0, 0.5], ["F", "12e", 0.2644, 0, 0]], "relaxed_in": "r²SCAN", "starting_structure": "a calculated one from the Alexandria database"}, "ground_state": {"method": "r²SCAN", "program": "dft", "energy_above_hull_meV_per_atom": 32, "magnetic_order": "antiferromagnetic"}, "notes_on_the_results": {"notes": ["The gap of these bands, 0.31 eV, is well under HSE06's, 1.44, so their edges may be other states than the real ones, or have other shapes.", "The remaining notes are on the crystal's structure and ground state.", "A distortion to a lower symmetry strains the crystal by up to 1.8% and shifts atoms by up to 0.09 Å, which is averaged out in the structure that is given.", "The ground state's band edges weren't searched for again with spin–orbit coupling, so its gap with that may be too wide.", "Without a U, the gap in r²SCAN of a compound with moments on an open d shell can be several times too narrow."], "on_the_method": {"known_error": "We have no test on magnets or on bands as narrow as its electrons', whose masses depend strongly on the functional, and whose real carriers often hop as small polarons."}}, "run_times": {"this_property": ["r²SCAN single point with band energies, 7 runs (40 atoms, 75 k-points, spin-polarised): from 59 s (bands at 30 k-points) to 4.8 min (bands at 218 k-points) on 16 vCPUs (Intel Xeon), summing to 20 min.", "BoltzTraP2, band interpolation and Boltzmann transport (40 atoms, 16 bands, 366 irreducible k-points): 6 s on 4 vCPUs (AMD EPYC).", "Together these used 5.3 vCPU-hours."]}}